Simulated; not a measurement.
{"step": "SiBr2Cl2* → SiBrCl2* + Br*", "face": "hexagonal MoSi₂(10-11)", "about": "Part of a network of reactions for the thermal atomic layer deposition of MoSi2 on itself. The slab was cut from the crystal at rev-vdW-DF2's lattice (a = 4.612, c = 6.600 Å), and is 6.8 Å thick, with its lowest 45% of atoms held and Si outermost. In rev-vdW-DF2 it had the lowest surface energy, by only 0.7%, of 24 endings of 6 low-index faces that aren't polar, each in its smallest cell, at chemical potentials midway between those of the film's equilibria with its two neighbouring solids. In rev-vdW-DF2's tests of this slab with Cl, CO and an adatom, a finer k-mesh than the energies' moved an energy of adsorption by up to 0.02 eV (1.5%), a wider cell (where the site was the same) by 0.02 eV (1.3%), and more held layers by 0.03 eV (2.0%), where the percentages are of those energies' mean size. The solid MoSi2 of a cycle's reactions is the usual form, against which this one's static energy is +0.028 eV an atom in rev-vdW-DF2. The film is taken to be this form of the crystal, though it may grow in another, or be amorphous.", "method": "Plane-wave PAW DFT in our DFT code. rev-vdW-DF2 made the structures and vibrations, from starts that learned potentials proposed, and r²SCAN+rVV10, optB88-vdW and RPBE are single points on those structures. optB88-vdW is close kin to rev-vdW-DF2, so their agreement shows little, and RPBE has no dispersion, so it binds large fragments too weakly. A star marks what is adsorbed. Each fragment is alone in its cell on a clean face, where a film that grows is crowded and rough. Energies are electronic, with no zero-point energy unless they say so. The slab is Mo18Si42, with its lowest 27 atoms held, in a cell of 1.07 nm² by 25 Å, with a dipole correction. Its k-mesh is 2×2 shifted for structures and 3×3 for energies, which are extrapolated from a Gaussian smearing of 0.2 eV. Each energy had a search for lower electronic states. rev-vdW-DF2's also tested for a magnet, and the other methods have spin only where it found one. Wavenumbers are with the slab held still, so by the reduced mass the stretch of a bond to one of its atoms is too low, by up to about half where that atom is much the lighter. Reactants and products are each at their lowest found, and apart, from runs that aren't among those timed here. For a metal complex that any cycle doses, a whole silane, H2, O2, O3 and N2O, that is only among the forms in which it lands from the gas. Free molecules and solids were relaxed in rev-vdW-DF2 too, in cells and meshes of their own, and each method has one cutoff for them and the slab. Atoms count as bonded within 1.22 times the sum of their covalent radii plus 0.1 Å, and hollows of different stacking aren't told apart.", "search": "The learned potential PET-MAD began 18 scans and 40 guesses with the bonds half made, and refined the lowest, which it also tried at 24 other places. Another learned potential climbed from 32 copies of the lowest tops. DFT tried 4 of the lowest paths, and a lower one may exist. Moves between sites and conformers are taken to be faster than the step. One calculator jumped between all these structures, which is the likely cause of any warning on its trajectory's energy.", "known_errors": ["Against 15 barriers of small molecules on Ru, Rh, Ir and NiAl, derived from measurements (three are those of functionals that match molecular beams, one of them RPBE), the mean absolute error was 0.41 eV (46% of the mean size) in rev-vdW-DF2, 0.50 (55%) in r²SCAN+rVV10, 0.35 (39%) in optB88-vdW and 0.16 (18%) in RPBE. On average rev-vdW-DF2 put the 7 from the gas 0.56 eV (77%) too low, the 5 splittings on the surface 0.29 eV (31%) too low and the 3 recombinations 0.28 eV (22%) too high. In rev-vdW-DF2, 29 differences between them of over 0.2 eV (0.87 on average) were 58% off, and 86% had the right sign. So rev-vdW-DF2 missed our pass mark (0.2 eV and 25%, with differences under 50% off and 85% right in sign). RPBE met it. Trends between faces are barely tested. No measured case had a halogen, a precursor or a large ligand, or was on Mo or a silicide.", "A random 162 steps were searched again on PET-MAD alone, about three times as hard and from another seed. In rev-vdW-DF2 its top was over 0.1 eV lower (about 14% of a typical barrier) in 24, and that much higher in 11. Only 10 of the lower ones were converged saddles that lead to the products, and those were at most 0.5 eV lower.", "As a test of the program alone, VASP made r²SCAN+rVV10 single points on the same structures for 1099 steps of smaller fragments without spin. Its barriers differed from our DFT code's by a mean 0.004 eV (0.6% of their mean size), and by at most 0.03."], "outcome": "The top is a saddle that was converged on DFT's forces, with a negative curvature along its mode. DFT relaxations from its two sides gave the structures before and after it. Those could stop at 0.05 eV/Å, so either may be a shelf and no true minimum.", "top_above_the_reactants_eV": {"rev-vdW-DF2": 0.6, "r²SCAN+rVV10": 0.74, "optB88-vdW": 0.62, "RPBE": 0.95, "range": "0.35 eV, 48% of their mean size (0.14 eV without RPBE)"}, "top_above_the_free_molecule_eV": {"rev-vdW-DF2": 0.1, "r²SCAN+rVV10": 0.23, "optB88-vdW": 0.0, "RPBE": 1.2, "range": "1.20 eV, 314% of their mean size (0.23 eV without RPBE)", "signs": "too near zero to tell"}, "reaction_energy_eV": {"rev-vdW-DF2": -0.97, "r²SCAN+rVV10": -1.03, "optB88-vdW": -0.94, "RPBE": -0.49, "range": "0.54 eV, 63% of their mean size (0.09 eV without RPBE)", "signs": "agree"}, "rates": {"about": "By transition-state theory, at kT/h over the highest in free energy of the top and the two sides, with no tunnelling, diffusion or count of equivalent paths. Where two fragments meet, a constant is per site, and is to be multiplied by both coverages. The adsorbate's atoms vibrate harmonically on a rigid slab, with imaginary modes and those under 50 cm⁻¹ raised to that, which understates the entropy of what is loosely bound.", "°C": [200, 300, 400], "forward": {"rev-vdW-DF2_zero_point_change_to_the_top_eV": -0.03, "rev-vdW-DF2_prefactor_over_the_top_at_300_°C_per_s": "4.2e+12", "log10_rate_constant_per_s": {"rev-vdW-DF2": [6.5, 7.6, 8.3], "r²SCAN+rVV10": [5.0, 6.3, 7.3], "optB88-vdW": [6.3, 7.4, 8.2], "RPBE": [2.8, 4.5, 5.8], "range": [3.7, 3.1, 2.5], "range_without_RPBE": [1.5, 1.3, 1.0]}}, "backward": {"rev-vdW-DF2_zero_point_change_to_the_top_eV": -0.02, "rev-vdW-DF2_prefactor_over_the_top_at_300_°C_per_s": "9.9e+12", "log10_rate_constant_per_s": {"rev-vdW-DF2": [-3.6, -0.7, 1.4], "r²SCAN+rVV10": [-5.7, -2.4, -0.1], "optB88-vdW": [-3.4, -0.6, 1.5], "RPBE": [-2.1, 0.5, 2.4], "range": [3.6, 2.9, 2.5], "range_without_RPBE": [2.3, 1.8, 1.6]}}, "from_the_gas": {"about": "Of an ideal gas that is trapped at every collision, and then either leaves or takes this step, on 15 sites a nm².", "collisions_per_site_and_s_at_10_Pa": [5000.0, 4600.0, 4200.0], "log10_chance_per_collision": {"rev-vdW-DF2": [-5.8, -5.4, -5.1], "r²SCAN+rVV10": [-7.2, -6.5, -6.1], "optB88-vdW": [-4.7, -4.5, -4.3], "RPBE": [-17.5, -15.1, -13.3], "range": [12.8, 10.6, 9.0], "range_without_RPBE": [2.5, 2.0, 1.8]}}}, "in_rev-vdW-DF2": {"apart": {"SiBr2Cl2*": "no bond to the slab", "Br*": "Br to 1 Mo and 1 Si", "SiBrCl2*": "Si to 1 Si"}, "along_the_path": {"before": {"eV_against_the_top_on_the_structures_mesh": -0.52, "parting_Si2–Br4_Å": 2.21, "bonded": "no bond to the slab"}, "top": {"eV_against_the_top_on_the_structures_mesh": 0.0, "parting_Si2–Br4_Å": 2.54, "bonded": "Br to 1 Mo and 1 Si"}, "after": {"eV_against_the_top_on_the_structures_mesh": -1.53, "parting_Si2–Br4_Å": 3.65, "bonded": "Si to 1 Si; Br to 1 Mo and 1 Si"}}, "at_the_top": {"bonds_to_the_slab_Å": {"Br4–Si(s)": [2.7], "Br4–Mo(s)": [2.79]}, "own_bonds_Å": {"Cl1–Si2": 2.07, "Si2–Cl3": 2.07, "Si2–Br4": 2.54, "Si2–Br5": 2.26}, "bader_charge_e": -0.38, "bader_charges_e": {"Cl1": -0.72, "Si2": 2.09, "Cl3": -0.71, "Br4": -0.43, "Br5": -0.61}, "work_function_eV": {"clean": 5.07, "with_it": 5.28}, "d_band_centre_of_the_bonded_atoms_when_clean_eV": -0.1, "largest_move_of_a_slab_atom_Å": 0.79, "wavenumbers_cm-1": "51i 14 24 37 53 55 83 103 121 131 152 211 373 481 528", "structure_Å": "Cl1 0.00 0.00 3.19; Si2 -0.57 1.97 2.91; Cl3 -1.51 2.58 4.64; Br4 -2.64 1.84 1.43; Br5 1.28 3.25 2.73; Mo(s) -2.12 2.69 -1.18; Si(s) -4.94 1.11 0.23"}}, "notes": ["SiBr2Cl2* is taken as it lands from the gas, with no full bond from its Si to the slab. A form with one may be much lower, and may be the one in which it lands on another face.", "In RPBE the reactant lies above the free molecule at this structure, so that method's rates here mean little."], "notes_on_the_results": {"doubts": ["Br* moves an atom of the slab by 0.8 Å, so it doesn't simply lie on the face as that was cut.", "The top moves an atom of the slab by 0.79 Å, so it doesn't simply lie on the face as that was cut."]}, "run_times": ["a search for a fragment's poses with the learned potential PET-MAD (65 atoms): 525 s on 16 vCPUs (Intel Xeon).", "a search for a step's saddles with the learned potential PET-MAD (65 atoms): 845 s on 16 vCPUs (AMD EPYC).", "rev-vdW-DF2 search for a saddle and its ends in our DFT code, with the learned potential PET-MAD choosing the steps, 2 runs (65 atoms): 281 to 1,401 s each on 16 vCPUs (AMD EPYC, Intel Xeon).", "rev-vdW-DF2 relaxation of a slab in our DFT code (60 atoms): 35 s on 16 vCPUs (Intel Xeon).", "rev-vdW-DF2 single point on a slab in our DFT code, with a search for lower electronic states, 3 runs (60 to 65 atoms): 21 to 159 s each on 16 vCPUs (AMD EPYC, Intel Xeon).", "r²SCAN+rVV10 single point on a slab in our DFT code, with a search for lower electronic states, 2 runs (60 to 65 atoms): 94 to 160 s each on 16 vCPUs (Intel Xeon).", "optB88-vdW single point on a slab in our DFT code, with a search for lower electronic states, 2 runs (60 to 65 atoms): 37 to 38 s each on 16 vCPUs (AMD EPYC, Intel Xeon).", "RPBE single point on a slab in our DFT code, with a search for lower electronic states, 2 runs (60 to 65 atoms): 21 to 33 s each on 16 vCPUs (AMD EPYC, Intel Xeon).", "searches for saddles and their ends with a learned potential, and not DFT (65 atoms): 28 s on one shared H100.", "rev-vdW-DF2 force constants of an adsorbate by finite differences in our DFT code (65 atoms): 526 s on 16 vCPUs (Intel Xeon)."]}